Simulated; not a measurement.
{"formula": "NaLaCoWO6", "space_group": "P2_1", "property": "infrared spectrum", "method": {"name": "r²SCAN+U (U = 2.3 eV on Co and 3 eV on W), from the harmonic vibrations at Γ and the Born charges, with those charges from Berry phases, and with the electronic permittivity in HSE06", "program": "dft", "known_error": "In our tests of r²SCAN on 200 measured infrared and Raman lines of 41 crystals, half of the frequencies were within 1.6% and nine in ten within 7%, soft ones worst, but no intensity was compared with a measurement; none of those tests was on a magnet."}, "notes": ["In our tests HSE06's electronic permittivity was 5% below the measured one in MnO, and 7 to 25% below PBEsol+U's in four oxides.", "By symmetry, the optical modes are 29A + 28B, seen in both Raman and infrared spectra.", "Only a few kinds of bond are examined in naming a mode's motion, so it may also stretch others.", "The lines are at their harmonic, transverse frequencies. Stability away from Γ wasn't calculated. Intensities are areas, averaged over directions and for a mole of the formula as it's written. A relative one has the largest as 100. Brackets give the direction of the field that is absorbed. Only the main shares of the kinetic energy are given.", "The values leave out spin–orbit coupling.", "The remaining notes are on the crystal's structure and ground state.", "In our tests on oxides, the gap in r²SCAN with a U missed measured ones by 0.5 eV on average, and was about as often too wide as too narrow.", "r²SCAN+U can choose the wrong magnetic order, or give one to a crystal that really has none.", "With a U, an order of the d orbitals can distort a crystal far more than it really does."], "caution": "Some of these results are doubtful; see the notes after them.", "values": {"infrared_active_lines": 57, "strongest_line_cm-1": 341, "its_intensity_km_per_mol": 1006, "total_intensity_km_per_mol": 9862, "highest_polar_longitudinal_frequency_cm-1": 896, "lines": [{"frequency_cm-1": 81, "symmetry": "A (∥ b)", "relative_intensity": 3, "raman_active": true, "kinetic_energy": "W 33%, La 31%, O 25%"}, {"frequency_cm-1": 88, "symmetry": "B (⊥ b)", "relative_intensity": 0, "raman_active": true, "kinetic_energy": "W 51%, O 22%", "motion": "shifts WO₆ groups"}, {"frequency_cm-1": 98, "symmetry": "A (∥ b)", "relative_intensity": 4, "raman_active": true, "kinetic_energy": "La 34%, O 25%, W 20%"}, {"frequency_cm-1": 108, "symmetry": "A (∥ b)", "relative_intensity": 0, "raman_active": true, "kinetic_energy": "La 65%, Na 18%"}, {"frequency_cm-1": 117, "symmetry": "B (⊥ b)", "relative_intensity": 0, "raman_active": true, "kinetic_energy": "La 46%, O 35%"}, {"frequency_cm-1": 123, "symmetry": "B (⊥ b)", "relative_intensity": 3, "raman_active": true, "kinetic_energy": "O 40%, La 39%"}, {"frequency_cm-1": 124, "symmetry": "A (∥ b)", "relative_intensity": 3, "raman_active": true, "kinetic_energy": "O 32%, W 32%, La 17%"}, {"frequency_cm-1": 129, "symmetry": "A (∥ b)", "relative_intensity": 7, "raman_active": true, "kinetic_energy": "Na 43%, W 31%, Co 16%"}, {"frequency_cm-1": 131, "symmetry": "B (⊥ b)", "relative_intensity": 0, "raman_active": true, "kinetic_energy": "O 43%, Na 27%, La 24%"}, {"frequency_cm-1": 143, "symmetry": "B (⊥ b)", "relative_intensity": 5, "raman_active": true, "kinetic_energy": "O 31%, Na 26%, W 17%"}, {"frequency_cm-1": 144, "symmetry": "A (∥ b)", "relative_intensity": 5, "raman_active": true, "kinetic_energy": "Na 47%, La 32%"}, {"frequency_cm-1": 148, "symmetry": "A (∥ b)", "relative_intensity": 0, "raman_active": true, "kinetic_energy": "La 47%, Co 26%, W 16%"}, {"frequency_cm-1": 150, "symmetry": "B (⊥ b)", "relative_intensity": 19, "raman_active": true, "kinetic_energy": "Na 50%, O 33%"}, {"frequency_cm-1": 151, "symmetry": "B (⊥ b)", "relative_intensity": 4, "raman_active": true, "kinetic_energy": "Na 44%, O 31%, La 21%"}, {"frequency_cm-1": 158, "symmetry": "A (∥ b)", "relative_intensity": 10, "raman_active": true, "kinetic_energy": "Na 57%, O 18%"}, {"frequency_cm-1": 167, "symmetry": "B (⊥ b)", "relative_intensity": 2, "raman_active": true, "kinetic_energy": "La 48%, W 17%"}, {"frequency_cm-1": 177, "symmetry": "B (⊥ b)", "relative_intensity": 11, "raman_active": true, "kinetic_energy": "Na 71%"}, {"frequency_cm-1": 189, "symmetry": "A (∥ b)", "relative_intensity": 4, "raman_active": true, "kinetic_energy": "Co 43%, O 41%"}, {"frequency_cm-1": 191, "symmetry": "A (∥ b)", "relative_intensity": 2, "raman_active": true, "kinetic_energy": "Na 59%, O 21%"}, {"frequency_cm-1": 205, "symmetry": "B (⊥ b)", "relative_intensity": 4, "raman_active": true, "kinetic_energy": "Co 54%, O 22%"}, {"frequency_cm-1": 217, "symmetry": "A (∥ b)", "relative_intensity": 2, "raman_active": true, "kinetic_energy": "O 76%, Co 17%", "motion": "turns WO₆ groups"}, {"frequency_cm-1": 220, "symmetry": "A (∥ b)", "relative_intensity": 34, "raman_active": true, "kinetic_energy": "Co 61%, O 31%"}, {"frequency_cm-1": 221, "symmetry": "B (⊥ b)", "relative_intensity": 16, "raman_active": true, "kinetic_energy": "O 49%, Co 40%"}, {"frequency_cm-1": 233, "symmetry": "B (⊥ b)", "relative_intensity": 29, "raman_active": true, "kinetic_energy": "Co 75%"}, {"frequency_cm-1": 237, "symmetry": "A (∥ b)", "relative_intensity": 0, "raman_active": true, "kinetic_energy": "Co 52%, O 26%"}, {"frequency_cm-1": 245, "symmetry": "A (∥ b)", "relative_intensity": 0, "raman_active": true, "kinetic_energy": "O 80%, Co 16%"}, {"frequency_cm-1": 257, "symmetry": "B (⊥ b)", "relative_intensity": 6, "raman_active": true, "kinetic_energy": "O 52%, Co 34%"}, {"frequency_cm-1": 262, "symmetry": "A (∥ b)", "relative_intensity": 1, "raman_active": true, "kinetic_energy": "O 81%", "motion": "bends WO₆ groups"}, {"frequency_cm-1": 275, "symmetry": "A (∥ b)", "relative_intensity": 4, "raman_active": true, "kinetic_energy": "O 81%", "motion": "bends WO₆ groups"}, {"frequency_cm-1": 286, "symmetry": "B (⊥ b)", "relative_intensity": 6, "raman_active": true, "kinetic_energy": "O 88%", "motion": "bends WO₆ groups"}, {"frequency_cm-1": 290, "symmetry": "B (⊥ b)", "relative_intensity": 39, "raman_active": true, "kinetic_energy": "O 85%", "motion": "bends WO₆ groups"}, {"frequency_cm-1": 304, "symmetry": "A (∥ b)", "relative_intensity": 42, "raman_active": true, "kinetic_energy": "O 77%", "motion": "bends WO₆ groups"}, {"frequency_cm-1": 307, "symmetry": "A (∥ b)", "relative_intensity": 85, "raman_active": true, "kinetic_energy": "O 78%, W 17%", "motion": "bends WO₆ groups"}, {"frequency_cm-1": 317, "symmetry": "B (⊥ b)", "relative_intensity": 98, "raman_active": true, "kinetic_energy": "O 85%", "motion": "bends WO₆ groups"}, {"frequency_cm-1": 318, "symmetry": "B (⊥ b)", "relative_intensity": 22, "raman_active": true, "kinetic_energy": "O 77%", "motion": "bends WO₆ groups"}, {"frequency_cm-1": 341, "symmetry": "B (⊥ b)", "relative_intensity": 100, "raman_active": true, "kinetic_energy": "O 80%, W 16%", "motion": "bends WO₆ groups"}, {"frequency_cm-1": 372, "symmetry": "A (∥ b)", "relative_intensity": 0, "raman_active": true, "kinetic_energy": "O 96%", "motion": "bends WO₆ groups"}, {"frequency_cm-1": 376, "symmetry": "B (⊥ b)", "relative_intensity": 5, "raman_active": true, "kinetic_energy": "O 80%", "motion": "bends WO₆ groups"}, {"frequency_cm-1": 386, "symmetry": "A (∥ b)", "relative_intensity": 7, "raman_active": true, "kinetic_energy": "O 86%", "motion": "bends WO₆ groups"}, {"frequency_cm-1": 418, "symmetry": "A (∥ b)", "relative_intensity": 0, "raman_active": true, "kinetic_energy": "O 94%", "motion": "bends WO₆ groups"}, {"frequency_cm-1": 419, "symmetry": "B (⊥ b)", "relative_intensity": 22, "raman_active": true, "kinetic_energy": "O 95%", "motion": "bends WO₆ groups"}, {"frequency_cm-1": 430, "symmetry": "B (⊥ b)", "relative_intensity": 12, "raman_active": true, "kinetic_energy": "O 99%", "motion": "bends WO₆ groups"}, {"frequency_cm-1": 447, "symmetry": "A (∥ b)", "relative_intensity": 0, "raman_active": true, "kinetic_energy": "O 100%", "motion": "bends WO₆ groups"}, {"frequency_cm-1": 461, "symmetry": "A (∥ b)", "relative_intensity": 0, "raman_active": true, "kinetic_energy": "O 99%", "motion": "bends WO₆ groups"}, {"frequency_cm-1": 477, "symmetry": "A (∥ b)", "relative_intensity": 1, "raman_active": true, "kinetic_energy": "O 96%", "motion": "stretches Co–O"}, {"frequency_cm-1": 498, "symmetry": "B (⊥ b)", "relative_intensity": 0, "raman_active": true, "kinetic_energy": "O 100%", "motion": "bends WO₆ groups"}, {"frequency_cm-1": 528, "symmetry": "B (⊥ b)", "relative_intensity": 46, "raman_active": true, "kinetic_energy": "O 99%", "motion": "stretches W–O antisymmetrically"}, {"frequency_cm-1": 539, "symmetry": "A (∥ b)", "relative_intensity": 27, "raman_active": true, "kinetic_energy": "O 100%", "motion": "stretches W–O antisymmetrically"}, {"frequency_cm-1": 540, "symmetry": "B (⊥ b)", "relative_intensity": 2, "raman_active": true, "kinetic_energy": "O 99%", "motion": "stretches W–O antisymmetrically"}, {"frequency_cm-1": 606, "symmetry": "A (∥ b)", "relative_intensity": 9, "raman_active": true, "kinetic_energy": "O 95%", "motion": "stretches W–O antisymmetrically"}, {"frequency_cm-1": 606, "symmetry": "B (⊥ b)", "relative_intensity": 86, "raman_active": true, "kinetic_energy": "O 97%", "motion": "stretches W–O antisymmetrically"}, {"frequency_cm-1": 639, "symmetry": "A (∥ b)", "relative_intensity": 90, "raman_active": true, "kinetic_energy": "O 96%", "motion": "stretches W–O antisymmetrically"}, {"frequency_cm-1": 646, "symmetry": "B (⊥ b)", "relative_intensity": 11, "raman_active": true, "kinetic_energy": "O 95%", "motion": "stretches W–O antisymmetrically"}, {"frequency_cm-1": 737, "symmetry": "A (∥ b)", "relative_intensity": 0, "raman_active": true, "kinetic_energy": "O 93%", "motion": "stretches W–O antisymmetrically"}, {"frequency_cm-1": 793, "symmetry": "B (⊥ b)", "relative_intensity": 48, "raman_active": true, "kinetic_energy": "O 97%", "motion": "stretches W–O antisymmetrically"}, {"frequency_cm-1": 850, "symmetry": "B (⊥ b)", "relative_intensity": 38, "raman_active": true, "kinetic_energy": "O 98%", "motion": "stretches W–O"}, {"frequency_cm-1": 860, "symmetry": "A (∥ b)", "relative_intensity": 0, "raman_active": true, "kinetic_energy": "O 99%", "motion": "stretches W–O"}]}, "structure": {"cell": {"a": 5.524, "b": 5.552, "c": 7.9, "beta": 90.35}, "sites": [["Na", "2a", 0.2409, 0, 0.4995], ["La", "2a", 0.2542, 0.9418, 0.9987], ["Co", "2a", 0.2514, 0.4725, 0.2544], ["W", "2a", 0.248, 0.4732, 0.7297], ["O", "2a", 0.0215, 0.7696, 0.2785], ["O", "2a", 0.0544, 0.751, 0.7161], ["O", "2a", 0.1752, 0.4874, 0.992], ["O", "2a", 0.3303, 0.4512, 0.5088], ["O", "2a", 0.4612, 0.2099, 0.7995], ["O", "2a", 0.4833, 0.1851, 0.202]], "relaxed_in": "r²SCAN+U (U = 2.3 eV on Co and 3 eV on W)", "starting_structure": "a calculated one from the Open Quantum Materials Database"}, "ground_state": {"method": "r²SCAN+U", "program": "dft", "energy_above_hull_meV_per_atom": 0, "magnetic_order": "antiferromagnetic"}, "notes_on_the_results": {"notes": ["The second strongest line, at 317 cm⁻¹, is 98% as strong as the strongest, so a small error could make them change places.", "The Born charges, as means over directions and each element's atoms, are 1.17 for Na, 4.16 for La, 2.64 for Co, 6.90 for W and −2.48 for O. A line's dipole needn't follow from the mean Born charges, since their principal values run from −4.38 to −1.14 for O.", "The remaining notes are on the crystal's structure and ground state.", "The crystal's relaxation began in space group P2_1/m with 20 atoms in the primitive cell, and didn't keep that symmetry."]}, "run_times": {"this_property": ["r²SCAN+U finite-difference Γ-point phonons with their ground state (40 atoms, 32 k-points, spin-polarised): 79 min on 16 vCPUs (AMD EPYC).", "r²SCAN+U single point with Berry-phase polarisation, 61 runs (40 atoms, 54 k-points, spin-polarised): 63 s to 2.9 min each on 16 vCPUs, summing to 1.7 h.", "HSE06 single point (40 atoms, 12 k-points, spin-polarised): 22 min on 16 vCPUs (AMD EPYC).", "HSE06 DFPT permittivity and Born charges with their ground state (40 atoms, 12 k-points, further k-points of its own for the field's response, spin-polarised): 10 min on 32 vCPUs (AMD EPYC).", "Together these used 60 vCPU-hours."]}}